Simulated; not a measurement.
{"series": "Selective deposition: a molecule's loss from a layer of each inhibitor on Cu₂O(100) with 5.6 bridging OH per nm² (a model of copper's native oxide), by H₂ [hydrogen]", "what_changes": "the inhibitor", "about": "These values are gathered from the members' own records, and the series may have further members that aren't given here. A pair of members is compared in the methods that have both. The methods disagree on it if two put it in opposite orders, each by more than any stated margin, and it's otherwise too close to tell if one is within that margin. Signs are counted likewise. A percentage is null where the mean size is within the margin. Agreement between methods doesn't show that they're right.", "quantities": [{"quantity": "the energy of the fastest reaction's top, from the reactants, in eV", "methods_and_checks": ["Each member is the first loss from one small, full layer, of a molecule from its better-held half (or of the nearest pairs, for a disulfide). A molecule's going back as it came is left out of the losses by heat. Which sorts were searched depends on what lies near those molecules, such as a proton of the face's, so a difference between members may be their packings' doing. A lower path, or another reaction altogether, may exist. Plane-wave PAW DFT on slabs in the DFT code. Learned potentials proposed the structures, r²SCAN+rVV10 converged them, and any other method is a single point on those. Energies have no zero-point terms. The fastest of the searched reactions is taken for each member, by transition-state theory at 250 °C and 10 Pa, so its sort can change along the series. No rate can exceed the gas's collisions with a site. A star marks what is bound to the surface, and an amorphous face is one small patch, whose sites may not be typical. A product can fall back until its by-product leaves, or until a further step uses it up, which is assumed to take a second. An H atom that splits off an arriving molecule on a metal is assumed not to return. This method's transition states missed our check against measurements: r²SCAN+rVV10 put 18 of 19, mostly of small molecules on silicon and metals, lower against the gas than experiments do, and was off by 0.38 eV on average (76% of their mean size, or 3.7 decades in a rate at 250 °C), and rev-vdW-DF2 by 0.30 eV (59%). A second check judged r²SCAN+rVV10's mean errors by pass marks that we fixed beforehand. Its measurements are mostly of small molecules, and its desorptions mostly of weakly bound ones, near 200 K. The 55 free-energy barriers to desorption from metals were 22% off, mostly too high, which passes, but is no better than guessing one value for all (rev-vdW-DF2 was 30% off, mostly too low, and misses). Without Au and Ag r²SCAN+rVV10's error is 32%, which would miss. The 31 on bare oxides and graphite were 18% off, which passes (rev-vdW-DF2 was 29% off, and misses). The 20 prefactors of desorption were 1.5 decades off, mostly too high, which only just passes, but is no better than guessing one value for all. The 16 free-energy barriers to a first reaction on metals were 26% off, mostly too low, which misses (rev-vdW-DF2 was 26% off, mostly too low, and misses). The 14 free-energy barriers to a layer's decomposition on metals were 51% off, mostly too high, which misses, and is no better than guessing one value for all (rev-vdW-DF2 was 50% off, and misses). The worst was four times too high, in a perfect layer that left its fragments no free site, and 3 more layers gave no value. The 10 chances that a precursor reacts at a collision were 4.2 decades off, too high in 8, which misses, and is no better than guessing one value for all (rev-vdW-DF2 was 4.0 decades off, too high in 8, and misses). About half of those references are our estimates from the dose that saturates a face, whereas the calculation is for its best site. The 12 chances that H₂ or CH₄ reacts at a collision with a metal were 1.6 decades off, too high in 12, which passes (rev-vdW-DF2 was 1.0 decades off, too high in 10, and passes). The 43 full layers' densities were 27% off, which misses. On metals the outcome was right for 42 of 43 molecules that react on heating, and 18 of 27 that leave whole, which misses. Another 5 of its slowest cases hadn't ended. No rate was checked for a precursor of Mo, Ru or Hf, on a native oxide, or for any precursor on a layer. These are calculated steps on ideal slabs, and no forecast of whether or where a film grows, even where the methods agree. A rule that we built on such steps called 22 of 50 published cases of selective deposition rightly (44%), where always saying “no selectivity” gets 25."], "members": [{"member": "AcOH [acetic acid]", "note": "C₂H₃O₂* + H₂ → AcOH + H*. Another proposed path, which might be lower, came to nothing in DFT.", "r²SCAN+rVV10": 0.69, "rev-vdW-DF2": 0.82, "optB88-vdW": 0.86, "HSE06-D3(BJ)": 0.74}, {"member": "BuPO₃H₂ [butylphosphonic acid]", "note": "C₄H₁₀O₃P* + H₂ → BuPO₃H₂ + H*. A stretch of its way has no located saddle, and a higher one may lie there. ", "r²SCAN+rVV10": 1.52, "rev-vdW-DF2": 1.5, "optB88-vdW": 1.57, "HSE06-D3(BJ)": 1.63}, {"member": "BuSH [butanethiol]", "note": "C₄H₉S* + H₂ → BuSH + H*. A stretch of its way has no located saddle, and a higher one may lie there. ", "r²SCAN+rVV10": 1.68, "rev-vdW-DF2": 1.73, "optB88-vdW": 1.8, "HSE06-D3(BJ)": 1.84, "ωB97M-V": 2.12}, {"member": "EtOH [ethanol]", "note": "C₂H₅O* + H₂ → EtOH + H*.", "r²SCAN+rVV10": 1.06, "rev-vdW-DF2": 1.16, "optB88-vdW": 1.2, "HSE06-D3(BJ)": 1.13}, {"member": "Hacac [acetylacetone (enol)]", "note": "C₅H₇O₂* + H₂ → Hacac + H*. ", "r²SCAN+rVV10": 0.98, "rev-vdW-DF2": 0.92, "optB88-vdW": 0.98, "HSE06-D3(BJ)": 0.95}, {"member": "SiMe₂(NMe₂)₂ [bis(dimethylamino)dimethylsilane]", "note": "C₄H₁₂NOSi* + H₂ → C₄H₁₃NOSi + H*.", "r²SCAN+rVV10": 0.84, "rev-vdW-DF2": 0.89, "optB88-vdW": 0.94, "HSE06-D3(BJ)": 0.92}, {"member": "SiMe₃(NMe₂) [(dimethylamino)trimethylsilane]", "note": "C₃H₉OSi* + H₂ → C₃H₁₀OSi + H*. A stretch of its way has no located saddle, and a higher one may lie there.", "r²SCAN+rVV10": 0.89, "rev-vdW-DF2": 0.87, "optB88-vdW": 0.91, "HSE06-D3(BJ)": 0.9}, {"member": "aniline", "note": "C₆H₆N* + H₂ → aniline + H*. Another proposed path, which might be lower, came to nothing in DFT. A stretch of its way has no located saddle, and a higher one may lie there. ", "r²SCAN+rVV10": 1.54, "rev-vdW-DF2": 1.51, "optB88-vdW": 1.54, "HSE06-D3(BJ)": 1.62}, {"member": "hexyne [3-hexyne]", "note": "C₆H₁₁O* + H₂ → C₆H₁₂O + H*. Its top has no imaginary vibration among the atoms that were moved, so it's very flat, or needs more of the face to move. Where a top has no imaginary vibration, its softest one is taken as the reaction's. The C₆H₁₂O that leaves is the enol. The ketone wasn't searched, and may leave sooner.", "r²SCAN+rVV10": 0.96, "rev-vdW-DF2": 0.96, "optB88-vdW": 1.0, "HSE06-D3(BJ)": 1.01}], "agreement": {"margin": 0.03, "all methods": {"on_each_member's_sign": {"agree": 9, "disagree": 0}, "on_each_pair's_order": {"agree": 32, "disagree": 0, "too_close_to_tell": 4}}, "rev-vdW-DF2 against r²SCAN+rVV10": {"on_each_member's_sign": {"agree": 9, "disagree": 0}, "on_each_pair's_order": {"agree": 32, "disagree": 0, "too_close_to_tell": 4}, "mean_difference": 0.0222, "mean_absolute_difference_as_percent_of_the_mean_size": 4.5, "mean_absolute_difference_in_changes_between_members_as_percent_of_their_mean_size": 18.3}, "optB88-vdW against r²SCAN+rVV10": {"on_each_member's_sign": {"agree": 9, "disagree": 0}, "on_each_pair's_order": {"agree": 33, "disagree": 0, "too_close_to_tell": 3}, "mean_difference": 0.0711, "mean_absolute_difference_as_percent_of_the_mean_size": 6.3, "mean_absolute_difference_in_changes_between_members_as_percent_of_their_mean_size": 18.3}, "HSE06-D3(BJ) against r²SCAN+rVV10": {"on_each_member's_sign": {"agree": 9, "disagree": 0}, "on_each_pair's_order": {"agree": 32, "disagree": 0, "too_close_to_tell": 4}, "mean_difference": 0.0644, "mean_absolute_difference_as_percent_of_the_mean_size": 6.3, "mean_absolute_difference_in_changes_between_members_as_percent_of_their_mean_size": 15.5}}}, {"quantity": "the fastest reaction's barrier from the bound molecule, in eV", "methods_and_checks": ["Each member is the first loss from one small, full layer, of a molecule from its better-held half (or of the nearest pairs, for a disulfide). A molecule's going back as it came is left out of the losses by heat. Which sorts were searched depends on what lies near those molecules, such as a proton of the face's, so a difference between members may be their packings' doing. A lower path, or another reaction altogether, may exist. Plane-wave PAW DFT on slabs in the DFT code. Learned potentials proposed the structures, r²SCAN+rVV10 converged them, and any other method is a single point on those. Energies have no zero-point terms. The fastest of the searched reactions is taken for each member, by transition-state theory at 250 °C and 10 Pa, so its sort can change along the series. No rate can exceed the gas's collisions with a site. A star marks what is bound to the surface, and an amorphous face is one small patch, whose sites may not be typical. A product can fall back until its by-product leaves, or until a further step uses it up, which is assumed to take a second. An H atom that splits off an arriving molecule on a metal is assumed not to return. This method's transition states missed our check against measurements: r²SCAN+rVV10 put 18 of 19, mostly of small molecules on silicon and metals, lower against the gas than experiments do, and was off by 0.38 eV on average (76% of their mean size, or 3.7 decades in a rate at 250 °C), and rev-vdW-DF2 by 0.30 eV (59%). A second check judged r²SCAN+rVV10's mean errors by pass marks that we fixed beforehand. Its measurements are mostly of small molecules, and its desorptions mostly of weakly bound ones, near 200 K. The 55 free-energy barriers to desorption from metals were 22% off, mostly too high, which passes, but is no better than guessing one value for all (rev-vdW-DF2 was 30% off, mostly too low, and misses). Without Au and Ag r²SCAN+rVV10's error is 32%, which would miss. The 31 on bare oxides and graphite were 18% off, which passes (rev-vdW-DF2 was 29% off, and misses). The 20 prefactors of desorption were 1.5 decades off, mostly too high, which only just passes, but is no better than guessing one value for all. The 16 free-energy barriers to a first reaction on metals were 26% off, mostly too low, which misses (rev-vdW-DF2 was 26% off, mostly too low, and misses). The 14 free-energy barriers to a layer's decomposition on metals were 51% off, mostly too high, which misses, and is no better than guessing one value for all (rev-vdW-DF2 was 50% off, and misses). The worst was four times too high, in a perfect layer that left its fragments no free site, and 3 more layers gave no value. The 10 chances that a precursor reacts at a collision were 4.2 decades off, too high in 8, which misses, and is no better than guessing one value for all (rev-vdW-DF2 was 4.0 decades off, too high in 8, and misses). About half of those references are our estimates from the dose that saturates a face, whereas the calculation is for its best site. The 12 chances that H₂ or CH₄ reacts at a collision with a metal were 1.6 decades off, too high in 12, which passes (rev-vdW-DF2 was 1.0 decades off, too high in 10, and passes). The 43 full layers' densities were 27% off, which misses. On metals the outcome was right for 42 of 43 molecules that react on heating, and 18 of 27 that leave whole, which misses. Another 5 of its slowest cases hadn't ended. No rate was checked for a precursor of Mo, Ru or Hf, on a native oxide, or for any precursor on a layer. These are calculated steps on ideal slabs, and no forecast of whether or where a film grows, even where the methods agree. A rule that we built on such steps called 22 of 50 published cases of selective deposition rightly (44%), where always saying “no selectivity” gets 25."], "members": [{"member": "AcOH [acetic acid]", "note": "C₂H₃O₂* + H₂ → AcOH + H*. Another proposed path, which might be lower, came to nothing in DFT.", "r²SCAN+rVV10": 0.74, "rev-vdW-DF2": 0.85, "optB88-vdW": 0.92, "HSE06-D3(BJ)": 0.78}, {"member": "EtOH [ethanol]", "note": "C₂H₅O* + H₂ → EtOH + H*.", "r²SCAN+rVV10": 1.1, "rev-vdW-DF2": 1.2, "optB88-vdW": 1.26, "HSE06-D3(BJ)": 1.19}, {"member": "Hacac [acetylacetone (enol)]", "note": "C₅H₇O₂* + H₂ → Hacac + H*. ", "r²SCAN+rVV10": 1.02, "rev-vdW-DF2": 0.97, "optB88-vdW": 1.04, "HSE06-D3(BJ)": 1.0}, {"member": "SiMe₂(NMe₂)₂ [bis(dimethylamino)dimethylsilane]", "note": "C₄H₁₂NOSi* + H₂ → C₄H₁₃NOSi + H*.", "r²SCAN+rVV10": 0.91, "rev-vdW-DF2": 0.92, "optB88-vdW": 0.99, "HSE06-D3(BJ)": 0.96}, {"member": "hexyne [3-hexyne]", "note": "C₆H₁₁O* + H₂ → C₆H₁₂O + H*. Its top has no imaginary vibration among the atoms that were moved, so it's very flat, or needs more of the face to move. Where a top has no imaginary vibration, its softest one is taken as the reaction's. The C₆H₁₂O that leaves is the enol. The ketone wasn't searched, and may leave sooner.", "r²SCAN+rVV10": 1.01, "rev-vdW-DF2": 1.0, "optB88-vdW": 1.07, "HSE06-D3(BJ)": 1.06}], "agreement": {"margin": 0.03, "all methods": {"on_each_member's_sign": {"agree": 5, "disagree": 0}, "on_each_pair's_order": {"agree": 9, "disagree": 0, "too_close_to_tell": 1}}, "rev-vdW-DF2 against r²SCAN+rVV10": {"on_each_member's_sign": {"agree": 5, "disagree": 0}, "on_each_pair's_order": {"agree": 9, "disagree": 0, "too_close_to_tell": 1}, "mean_difference": 0.032, "mean_absolute_difference_as_percent_of_the_mean_size": 5.9, "mean_absolute_difference_in_changes_between_members_as_percent_of_their_mean_size": 51.8}, "optB88-vdW against r²SCAN+rVV10": {"on_each_member's_sign": {"agree": 5, "disagree": 0}, "on_each_pair's_order": {"agree": 9, "disagree": 0, "too_close_to_tell": 1}, "mean_difference": 0.1, "mean_absolute_difference_as_percent_of_the_mean_size": 10.5, "mean_absolute_difference_in_changes_between_members_as_percent_of_their_mean_size": 50.6}, "HSE06-D3(BJ) against r²SCAN+rVV10": {"on_each_member's_sign": {"agree": 5, "disagree": 0}, "on_each_pair's_order": {"agree": 9, "disagree": 0, "too_close_to_tell": 1}, "mean_difference": 0.042, "mean_absolute_difference_as_percent_of_the_mean_size": 5.2, "mean_absolute_difference_in_changes_between_members_as_percent_of_their_mean_size": 27.7}}}, {"quantity": "the fastest reaction's effective free-energy barrier G at 250 °C and 10 Pa, in eV, such that its rate for a site is (kT/h) exp(−G/kT)", "methods_and_checks": ["Each member is the first loss from one small, full layer, of a molecule from its better-held half (or of the nearest pairs, for a disulfide). A molecule's going back as it came is left out of the losses by heat. Which sorts were searched depends on what lies near those molecules, such as a proton of the face's, so a difference between members may be their packings' doing. A lower path, or another reaction altogether, may exist. Plane-wave PAW DFT on slabs in the DFT code. Learned potentials proposed the structures, r²SCAN+rVV10 converged them, and any other method is a single point on those. Energies have no zero-point terms. The fastest of the searched reactions is taken for each member, by transition-state theory at 250 °C and 10 Pa, so its sort can change along the series. No rate can exceed the gas's collisions with a site. A star marks what is bound to the surface, and an amorphous face is one small patch, whose sites may not be typical. A product can fall back until its by-product leaves, or until a further step uses it up, which is assumed to take a second. An H atom that splits off an arriving molecule on a metal is assumed not to return. This method's transition states missed our check against measurements: r²SCAN+rVV10 put 18 of 19, mostly of small molecules on silicon and metals, lower against the gas than experiments do, and was off by 0.38 eV on average (76% of their mean size, or 3.7 decades in a rate at 250 °C), and rev-vdW-DF2 by 0.30 eV (59%). A second check judged r²SCAN+rVV10's mean errors by pass marks that we fixed beforehand. Its measurements are mostly of small molecules, and its desorptions mostly of weakly bound ones, near 200 K. The 55 free-energy barriers to desorption from metals were 22% off, mostly too high, which passes, but is no better than guessing one value for all (rev-vdW-DF2 was 30% off, mostly too low, and misses). Without Au and Ag r²SCAN+rVV10's error is 32%, which would miss. The 31 on bare oxides and graphite were 18% off, which passes (rev-vdW-DF2 was 29% off, and misses). The 20 prefactors of desorption were 1.5 decades off, mostly too high, which only just passes, but is no better than guessing one value for all. The 16 free-energy barriers to a first reaction on metals were 26% off, mostly too low, which misses (rev-vdW-DF2 was 26% off, mostly too low, and misses). The 14 free-energy barriers to a layer's decomposition on metals were 51% off, mostly too high, which misses, and is no better than guessing one value for all (rev-vdW-DF2 was 50% off, and misses). The worst was four times too high, in a perfect layer that left its fragments no free site, and 3 more layers gave no value. The 10 chances that a precursor reacts at a collision were 4.2 decades off, too high in 8, which misses, and is no better than guessing one value for all (rev-vdW-DF2 was 4.0 decades off, too high in 8, and misses). About half of those references are our estimates from the dose that saturates a face, whereas the calculation is for its best site. The 12 chances that H₂ or CH₄ reacts at a collision with a metal were 1.6 decades off, too high in 12, which passes (rev-vdW-DF2 was 1.0 decades off, too high in 10, and passes). The 43 full layers' densities were 27% off, which misses. On metals the outcome was right for 42 of 43 molecules that react on heating, and 18 of 27 that leave whole, which misses. Another 5 of its slowest cases hadn't ended. No rate was checked for a precursor of Mo, Ru or Hf, on a native oxide, or for any precursor on a layer. These are calculated steps on ideal slabs, and no forecast of whether or where a film grows, even where the methods agree. A rule that we built on such steps called 22 of 50 published cases of selective deposition rightly (44%), where always saying “no selectivity” gets 25."], "members": [{"member": "AcOH [acetic acid]", "note": "C₂H₃O₂* + H₂ → AcOH + H*. Another proposed path, which might be lower, came to nothing in DFT. In r²SCAN+rVV10 that rate is 10^-4.7 s⁻¹.", "r²SCAN+rVV10": 1.84, "rev-vdW-DF2": 1.97, "optB88-vdW": 2.01, "HSE06-D3(BJ)": 1.89}, {"member": "BuPO₃H₂ [butylphosphonic acid]", "note": "C₄H₁₀O₃P* + H₂ → BuPO₃H₂ + H*. A stretch of its way has no located saddle, and a higher one may lie there. In r²SCAN+rVV10 that rate is 10^-11.6 s⁻¹.", "r²SCAN+rVV10": 2.56, "rev-vdW-DF2": 2.54, "optB88-vdW": 2.61, "HSE06-D3(BJ)": 2.67}, {"member": "BuSH [butanethiol]", "note": "C₄H₉S* + H₂ → BuSH + H*. A stretch of its way has no located saddle, and a higher one may lie there. In r²SCAN+rVV10 that rate is 10^-12.9 s⁻¹.", "r²SCAN+rVV10": 2.69, "rev-vdW-DF2": 2.74, "optB88-vdW": 2.8, "HSE06-D3(BJ)": 2.85, "ωB97M-V": 3.13}, {"member": "EtOH [ethanol]", "note": "C₂H₅O* + H₂ → EtOH + H*. In r²SCAN+rVV10 that rate is 10^-8.0 s⁻¹.", "r²SCAN+rVV10": 2.18, "rev-vdW-DF2": 2.28, "optB88-vdW": 2.32, "HSE06-D3(BJ)": 2.25}, {"member": "Hacac [acetylacetone (enol)]", "note": "C₅H₇O₂* + H₂ → Hacac + H*. In r²SCAN+rVV10 that rate is 10^-6.9 s⁻¹.", "r²SCAN+rVV10": 2.07, "rev-vdW-DF2": 2.01, "optB88-vdW": 2.06, "HSE06-D3(BJ)": 2.03}, {"member": "SiMe₂(NMe₂)₂ [bis(dimethylamino)dimethylsilane]", "note": "C₄H₁₂NOSi* + H₂ → C₄H₁₃NOSi + H*. In r²SCAN+rVV10 that rate is 10^-5.9 s⁻¹.", "r²SCAN+rVV10": 1.97, "rev-vdW-DF2": 2.01, "optB88-vdW": 2.07, "HSE06-D3(BJ)": 2.05}, {"member": "SiMe₃(NMe₂) [(dimethylamino)trimethylsilane]", "note": "C₃H₉OSi* + H₂ → C₃H₁₀OSi + H*. A stretch of its way has no located saddle, and a higher one may lie there. In r²SCAN+rVV10 that rate is 10^-5.9 s⁻¹.", "r²SCAN+rVV10": 1.97, "rev-vdW-DF2": 1.95, "optB88-vdW": 1.98, "HSE06-D3(BJ)": 1.98}, {"member": "aniline", "note": "C₆H₆N* + H₂ → aniline + H*. Another proposed path, which might be lower, came to nothing in DFT. A stretch of its way has no located saddle, and a higher one may lie there. In r²SCAN+rVV10 that rate is 10^-11.9 s⁻¹.", "r²SCAN+rVV10": 2.59, "rev-vdW-DF2": 2.55, "optB88-vdW": 2.58, "HSE06-D3(BJ)": 2.67}, {"member": "hexyne [3-hexyne]", "note": "C₆H₁₁O* + H₂ → C₆H₁₂O + H*. Its top has no imaginary vibration among the atoms that were moved, so it's very flat, or needs more of the face to move. Where a top has no imaginary vibration, its softest one is taken as the reaction's. In r²SCAN+rVV10 that rate is 10^-7.7 s⁻¹. The C₆H₁₂O that leaves is the enol. The ketone wasn't searched, and may leave sooner.", "r²SCAN+rVV10": 2.15, "rev-vdW-DF2": 2.15, "optB88-vdW": 2.19, "HSE06-D3(BJ)": 2.2}], "agreement": {"margin": 0.05, "all methods": {"on_each_member's_sign": {"agree": 9, "disagree": 0}, "on_each_pair's_order": {"agree": 28, "disagree": 0, "too_close_to_tell": 8}}, "rev-vdW-DF2 against r²SCAN+rVV10": {"on_each_member's_sign": {"agree": 9, "disagree": 0}, "on_each_pair's_order": {"agree": 29, "disagree": 0, "too_close_to_tell": 7}, "mean_difference": 0.02, "mean_absolute_difference_as_percent_of_the_mean_size": 2.3, "mean_absolute_difference_in_changes_between_members_as_percent_of_their_mean_size": 21.1}, "optB88-vdW against r²SCAN+rVV10": {"on_each_member's_sign": {"agree": 9, "disagree": 0}, "on_each_pair's_order": {"agree": 30, "disagree": 0, "too_close_to_tell": 6}, "mean_difference": 0.0667, "mean_absolute_difference_as_percent_of_the_mean_size": 3.2, "mean_absolute_difference_in_changes_between_members_as_percent_of_their_mean_size": 21.8}, "HSE06-D3(BJ) against r²SCAN+rVV10": {"on_each_member's_sign": {"agree": 9, "disagree": 0}, "on_each_pair's_order": {"agree": 31, "disagree": 0, "too_close_to_tell": 5}, "mean_difference": 0.0633, "mean_absolute_difference_as_percent_of_the_mean_size": 3.2, "mean_absolute_difference_in_changes_between_members_as_percent_of_their_mean_size": 18.2}}}]}